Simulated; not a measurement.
{"property": "core-level binding energies and their shifts (XPS)", "surface": "bare Ta(110)", "species": "What this step leaves on the surface.", "step": "Dissociative adsorption, on bare Ta(110): Mo(CO)₆ dissociates at its bond to CO", "equation": "Mo(CO)₆ → Mo(CO)₅* + CO*", "notation": "A star marks what is bound to the surface. CO is carbonyl.", "molecules": ["Mo(CO)₆, hexacarbonylmolybdenum"], "structure_from": "r²SCAN+rVV10 in our DFT code relaxed it, after a search with a learned potential. In that functional the step's energy is -9.98 eV, where a negative one is downhill. That doesn't show that the step occurs, and the product may have lower forms.", "series": ["Core levels after a step on several surfaces: Mo(CO)₆ dissociates at its bond to CO, changing the surface", "Core levels after a step on bare Ta(110): M(CO)₆ dissociates at its bond to CO, changing the central atom M", "Core levels after a step on bare Ta(110): MoL₆ dissociates at its bond to L, changing the ligand L"], "slab": "The slab was cut from the bulk crystal, with 4 atomic layers. The lowest 2 are held at the bulk's places. Here its cell has 64 Ta, Mo, 6 C and 6 O in all, on 1.23 nm², which makes 0.81 of the added species per nm².", "definition": "A binding energy is the energy that takes one electron out of that atom's core shell, with the other electrons relaxed and the nuclei held, as in the main line of an X-ray photoelectron spectrum (XPS). It counts from the Fermi level. For a shift from a gas, the clean face's work function is added. A shift is this line less the other, so that a positive one is a higher binding energy. Its initial-state part is the change in the depth of the shell's Kohn–Sham level without a hole, and its final-state part is the rest, which is negative where the hole is better screened. Satellites, multiplets and vibrations are left out.", "method": "Plane-wave PAW DFT in VASP 6.6.1, in r²SCAN, RPBE and PBEsol, all on that one structure, with a cutoff of 450 eV, real-space projectors, Gaussian smearing of 0.15 eV, a shifted 3×3 mesh, and the Coulomb kernel cut off across the vacuum. The PAW files are Ta_pv, Mo_sv, C and O. Each energy is the difference of two self-consistent total energies, with and without the hole (ΔSCF). The hole is spherical and has no spin, and the rest of the core is frozen. The runs have no spin. The electron goes to the Fermi level. Our own classical correction, for a charge and its mirror image with the calculated dipole, takes out the repulsion of the hole's periodic images. Charges are Bader's, from critic2, and count the hole's own. They're only a rough guide to a shift, since a hole makes its atom's basin swell, and the border between two atoms of one element moves easily. So a species' gain of Bader electrons overstates what the hole draws from the slab, most of all where its atom is bonded to the surface. A bond here is a distance within about 0.4 Å of the sum of two covalent radii.", "scale": "The calculation gives only differences, so each functional is made to match one measured line of each element, which no shift depends on: Mo 3d5/2 at 227.9 eV from the Fermi level in molybdenum (as given by the X-Ray Data Booklet); O 1s at 539.9 eV in H2O gas (as given by Ozaki et al., 2016); C 1s at 290.84 eV in CH4 gas (as given by Wang and Chong, 2025); Ta 4f7/2 at 21.6 eV from the Fermi level in tantalum (as given by the X-Ray Data Booklet).", "known_errors": "Our lab check was on faces of metals, clean and with atoms or small molecules. r²SCAN missed 19 measured shifts of the substrate's own top atoms by 0.07 eV on average, or 20% of their mean size (RPBE by 0.06 eV and PBEsol by 0.06 eV), and by 0.1 at most, and had the right sign in 15 of the 15 of 0.2 eV or more. It missed 34 binding energies by 0.20 eV on average, or 0.05% (RPBE by 0.26 eV and PBEsol by 0.27 eV), and by 0.7 at most. In a change of those from one species or surface to another it missed by 0.29 eV, or 23% of the changes' mean size. That met our own marks. It had no case like this one, with such a species on this sort of substrate, so these values' errors may be larger. A transition metal's own line in a compound is less sure: r²SCAN missed 6 measured shifts of Ti, Cr, Fe and Co between gases by 0.45 eV on average, or 18% (HSE06 by 0.30 eV). The scale of Mo is set in a metallic crystal, and carries over to other materials less well. On such scales r²SCAN's binding energies of gases were off from measurements by -0.1 to +0.1 eV for Sn, -1.2 to -0.3 eV for Ti, -1.1 to -0.3 eV for Cr, +0.3 to +0.4 eV for Fe and +0.2 to +0.9 eV for Co (at most 0.3%), and no other element was tested. A distance between such a line and another element's has that error too, and shifts between like compounds should be surer. On the molecules by which we chose the PAW files, r²SCAN's shifts differed on average from those of all-electron PySCF, whose whole core relaxes, by 0.17 eV for Mo (3%; 4 molecules; 0.04 eV in the final-state part alone), 0.03 eV for O (2%; 8 molecules; 0.05 eV in the final-state part alone), 0.05 eV for C (1%; 10 molecules; 0.03 eV in the final-state part alone) and 0.19 eV for Ta (6%; 3 molecules; 0.07 eV in the final-state part alone). In tests on Al, Cu or Ru, a line moved by 0.02 eV on average and 0.07 at most with the holes twice as far apart, at the same coverage (6 holes, in PBEsol); by 0.01 eV on average and 0.02 at most with a finer k-mesh (6 holes, in PBEsol); by 0.04 eV on average and 0.14 at most with a cutoff of 600 eV and exact projectors (6 holes, in r²SCAN). At the top of a tall species the holes' distance moved one by 0.11 eV. No thicker slab of a metal was tested. No shift of a surface species from a free molecule was checked against measurements, and such a one also has the error of the face's vacuum level. The lines are for this coverage, and include the field of the species in the other cells. In three PBEsol tests outside metals, a quarter of the coverage moved a line by 0.14 to 0.37 eV, or 14 to 27% of the species' change to the vacuum level. A line also depends on its structure: bonds 0.02 Å shorter moved one molecule's Hf 4f by 0.22 eV.", "not_calculated": "The lines of 1 further sort of atom in or beside the species.", "substrate": {"about": "Its own lines are of a hole in a supercell of 64 atoms of the bulk crystal, at the slab's calculated lattice. The scales' crystals have lattices of their own, so even a pure metal's line can differ a little from the one that sets its scale.", "binding_energy_eV": {"Ta 4f7/2": {"r²SCAN": 21.57, "RPBE": 21.57, "PBEsol": 21.57}}, "clean_face's_work_function_eV": {"r²SCAN": 4.89, "RPBE": 4.66, "PBEsol": 4.88}, "work_function_with_the_species_in_r²SCAN_eV": 5.04}, "lines": [{"line": "Mo 3d5/2", "atom": "Mo1", "which_is": "Mo in C5MoO5, bonded to 5 C, and to 2 Ta of the surface", "atoms_like_it_with_itself": 1, "bond_lengths_ang": {"C": [1.99, 2.05, 2.15, 2.29, 2.29], "surface Ta": [2.72, 2.83]}, "height_over_the_clean_face's_outermost_heavy_atom_ang": 2.2, "binding_energy_eV": {"r²SCAN": 227.88, "RPBE": 227.85, "PBEsol": 227.81}, "shifts": [{"from": "free Mo(CO)6's Mo bonded to 6 C", "eV": {"r²SCAN": -2.08, "RPBE": -2.2, "PBEsol": -2.1}, "initial-state_part_in_r²SCAN_eV": 0.66, "final-state_part_in_r²SCAN_eV": -2.74}], "in_r²SCAN": {"bader_charge_without_and_with_the_hole_e": [1.12, 0.72], "species'_gain_of_bader_electrons_with_the_hole": 1.02, "correction_for_the_hole's_images_already_included_eV": 0.0}}, {"line": "O 1s", "atom": "O2", "which_is": "O in C5MoO5, bonded to C, and to 3 Ta of the surface", "atoms_like_it_with_itself": 3, "bond_lengths_ang": {"C": [1.39], "surface Ta": [2.23, 2.26, 2.31]}, "height_over_the_clean_face's_outermost_heavy_atom_ang": 1.5, "binding_energy_eV": {"r²SCAN": 532.09, "RPBE": 532.11, "PBEsol": 532.3}, "shifts": [{"from": "free Mo(CO)6's O bonded to C", "eV": {"r²SCAN": -2.8, "RPBE": -2.79, "PBEsol": -2.61}, "initial-state_part_in_r²SCAN_eV": 0.17, "final-state_part_in_r²SCAN_eV": -2.97}], "in_r²SCAN": {"bader_charge_without_and_with_the_hole_e": [-1.21, -0.78], "species'_gain_of_bader_electrons_with_the_hole": 0.74, "range_of_the_like_atoms'_initial-state_shifts_from_this_one_eV": [0.0, 0.08], "correction_for_the_hole's_images_already_included_eV": 0.0}}, {"line": "C 1s", "atom": "C3", "which_is": "C in CO, bonded to O, and to 4 Ta of the surface", "atoms_like_it_with_itself": 1, "bond_lengths_ang": {"O": [1.36], "surface Ta": [2.03, 2.23, 2.37, 2.45]}, "height_over_the_clean_face's_outermost_heavy_atom_ang": 1.1, "binding_energy_eV": {"r²SCAN": 284.06, "RPBE": 284.13, "PBEsol": 284.37}, "shifts": [{"from": "free Mo(CO)6's C bonded to O and Mo", "eV": {"r²SCAN": -4.45, "RPBE": -4.27, "PBEsol": -4.15}, "initial-state_part_in_r²SCAN_eV": -0.94, "final-state_part_in_r²SCAN_eV": -3.51}], "in_r²SCAN": {"bader_charge_without_and_with_the_hole_e": [-0.45, -0.85], "species'_gain_of_bader_electrons_with_the_hole": 1.0, "correction_for_the_hole's_images_already_included_eV": 0.0}}, {"line": "O 1s", "atom": "O4", "which_is": "O in CO, bonded to C, and to 2 Ta of the surface", "atoms_like_it_with_itself": 1, "bond_lengths_ang": {"C": [1.36], "surface Ta": [2.16, 2.19]}, "height_over_the_clean_face's_outermost_heavy_atom_ang": 1.6, "binding_energy_eV": {"r²SCAN": 531.65, "RPBE": 531.68, "PBEsol": 531.85}, "shifts": [{"from": "free Mo(CO)6's O bonded to C", "eV": {"r²SCAN": -3.25, "RPBE": -3.23, "PBEsol": -3.06}, "initial-state_part_in_r²SCAN_eV": -0.34, "final-state_part_in_r²SCAN_eV": -2.91}], "in_r²SCAN": {"bader_charge_without_and_with_the_hole_e": [-1.19, -0.77], "species'_gain_of_bader_electrons_with_the_hole": 0.78, "correction_for_the_hole's_images_already_included_eV": 0.0}}, {"line": "C 1s", "atom": "C5", "which_is": "C in C5MoO5, bonded to O and Mo, and to 3 Ta of the surface", "atoms_like_it_with_itself": 3, "bond_lengths_ang": {"O": [1.4], "Mo": [2.29], "surface Ta": [2.09, 2.22, 2.34]}, "height_over_the_clean_face's_outermost_heavy_atom_ang": 1.4, "binding_energy_eV": {"r²SCAN": 284.33, "RPBE": 284.41, "PBEsol": 284.65}, "shifts": [{"from": "free Mo(CO)6's C bonded to O and Mo", "eV": {"r²SCAN": -4.18, "RPBE": -3.98, "PBEsol": -3.87}, "initial-state_part_in_r²SCAN_eV": -0.73, "final-state_part_in_r²SCAN_eV": -3.45}], "in_r²SCAN": {"bader_charge_without_and_with_the_hole_e": [-0.49, -0.85], "species'_gain_of_bader_electrons_with_the_hole": 0.98, "range_of_the_like_atoms'_initial-state_shifts_from_this_one_eV": [-0.09, 0.03], "correction_for_the_hole's_images_already_included_eV": 0.0}}, {"line": "O 1s", "atom": "O6", "which_is": "O in C5MoO5, bonded to C", "atoms_like_it_with_itself": 2, "bond_lengths_ang": {"C": [1.15]}, "height_over_the_clean_face's_outermost_heavy_atom_ang": 4.4, "doubt": "The hole draws much of an electron from the slab, although it lies over 4 Å above the surface. That state may be weak in a spectrum, whose main line would then lie higher.", "binding_energy_eV": {"r²SCAN": 532.32, "RPBE": 532.26, "PBEsol": 532.33}, "shifts": [{"from": "free Mo(CO)6's O bonded to C", "eV": {"r²SCAN": -2.57, "RPBE": -2.65, "PBEsol": -2.59}, "initial-state_part_in_r²SCAN_eV": -0.35, "final-state_part_in_r²SCAN_eV": -2.22}], "in_r²SCAN": {"bader_charge_without_and_with_the_hole_e": [-1.13, -0.72], "species'_gain_of_bader_electrons_with_the_hole": 0.87, "range_of_the_like_atoms'_initial-state_shifts_from_this_one_eV": [0.0, 0.28], "correction_for_the_hole's_images_already_included_eV": -0.02}}, {"line": "C 1s", "atom": "C7", "which_is": "C in C5MoO5, bonded to O and Mo", "atoms_like_it_with_itself": 2, "bond_lengths_ang": {"O": [1.15], "Mo": [1.99]}, "height_over_the_clean_face's_outermost_heavy_atom_ang": 3.6, "binding_energy_eV": {"r²SCAN": 285.78, "RPBE": 285.6, "PBEsol": 285.8}, "shifts": [{"from": "free Mo(CO)6's C bonded to O and Mo", "eV": {"r²SCAN": -2.73, "RPBE": -2.79, "PBEsol": -2.72}, "initial-state_part_in_r²SCAN_eV": -0.2, "final-state_part_in_r²SCAN_eV": -2.53}], "in_r²SCAN": {"bader_charge_without_and_with_the_hole_e": [0.89, 0.26], "species'_gain_of_bader_electrons_with_the_hole": 0.93, "range_of_the_like_atoms'_initial-state_shifts_from_this_one_eV": [0.0, 0.14], "correction_for_the_hole's_images_already_included_eV": -0.01}}, {"line": "Ta 4f7/2", "atom": "Ta8", "which_is": "surface Ta bonded to 10 Ta, and to 2 C and 2 O of the species", "atoms_like_it_with_itself": 1, "bond_lengths_ang": {"Ta": "2.81 to 3.33", "species C": [2.21, 2.22], "species O": [2.3, 2.32]}, "height_over_the_clean_face's_outermost_heavy_atom_ang": 0.0, "binding_energy_eV": {"r²SCAN": 22.39, "RPBE": 22.32, "PBEsol": 22.3}, "shifts": [{"from": "the substrate's own line", "eV": {"r²SCAN": 0.82, "RPBE": 0.76, "PBEsol": 0.74}, "initial-state_part_in_r²SCAN_eV": 0.76, "final-state_part_in_r²SCAN_eV": 0.06}], "in_r²SCAN": {"bader_charge_without_and_with_the_hole_e": [0.69, -0.01], "correction_for_the_hole's_images_already_included_eV": 0.0}}, {"line": "Ta 4f7/2", "atom": "Ta9", "which_is": "surface Ta bonded to 10 Ta, and to 2 C and Mo of the species", "atoms_like_it_with_itself": 1, "bond_lengths_ang": {"Ta": "2.75 to 3.64", "species C": [2.11, 2.11], "species Mo": [2.72]}, "height_over_the_clean_face's_outermost_heavy_atom_ang": 0.0, "binding_energy_eV": {"r²SCAN": 22.1, "RPBE": 22.04, "PBEsol": 22.01}, "shifts": [{"from": "the substrate's own line", "eV": {"r²SCAN": 0.54, "RPBE": 0.48, "PBEsol": 0.45}, "initial-state_part_in_r²SCAN_eV": 0.36, "final-state_part_in_r²SCAN_eV": 0.18}], "in_r²SCAN": {"bader_charge_without_and_with_the_hole_e": [0.71, -0.05], "correction_for_the_hole's_images_already_included_eV": 0.0}}, {"line": "Ta 4f7/2", "atom": "Ta10", "which_is": "surface Ta bonded to 10 Ta, and to 2 C and Mo of the species", "atoms_like_it_with_itself": 1, "bond_lengths_ang": {"Ta": "2.83 to 3.64", "species C": [2.09, 2.45], "species Mo": [2.83]}, "height_over_the_clean_face's_outermost_heavy_atom_ang": 0.1, "binding_energy_eV": {"r²SCAN": 22.34, "RPBE": 22.28, "PBEsol": 22.27}, "shifts": [{"from": "the substrate's own line", "eV": {"r²SCAN": 0.77, "RPBE": 0.71, "PBEsol": 0.7}, "initial-state_part_in_r²SCAN_eV": 0.71, "final-state_part_in_r²SCAN_eV": 0.06}], "in_r²SCAN": {"bader_charge_without_and_with_the_hole_e": [0.68, -0.06], "correction_for_the_hole's_images_already_included_eV": 0.0}}, {"line": "Ta 4f7/2", "atom": "Ta11", "which_is": "surface Ta bonded to 10 Ta, and to 2 C and O of the species", "atoms_like_it_with_itself": 1, "bond_lengths_ang": {"Ta": "2.78 to 3.72", "species C": [2.03, 2.2], "species O": [2.26]}, "height_over_the_clean_face's_outermost_heavy_atom_ang": 0.0, "binding_energy_eV": {"r²SCAN": 22.15, "RPBE": 22.08, "PBEsol": 22.06}, "shifts": [{"from": "the substrate's own line", "eV": {"r²SCAN": 0.58, "RPBE": 0.52, "PBEsol": 0.49}, "initial-state_part_in_r²SCAN_eV": 0.46, "final-state_part_in_r²SCAN_eV": 0.12}], "in_r²SCAN": {"bader_charge_without_and_with_the_hole_e": [0.75, 0.05], "correction_for_the_hole's_images_already_included_eV": 0.0}}, {"line": "Ta 4f7/2", "atom": "Ta12", "which_is": "surface Ta bonded to 10 Ta, and to O and C of the species", "atoms_like_it_with_itself": 5, "bond_lengths_ang": {"Ta": "2.81 to 3.38", "species O": [2.23], "species C": [2.35]}, "height_over_the_clean_face's_outermost_heavy_atom_ang": 0.1, "binding_energy_eV": {"r²SCAN": 22.29, "RPBE": 22.25, "PBEsol": 22.24}, "shifts": [{"from": "the substrate's own line", "eV": {"r²SCAN": 0.73, "RPBE": 0.68, "PBEsol": 0.68}, "initial-state_part_in_r²SCAN_eV": 0.78, "final-state_part_in_r²SCAN_eV": -0.05}], "in_r²SCAN": {"bader_charge_without_and_with_the_hole_e": [0.31, -0.41], "range_of_the_like_atoms'_initial-state_shifts_from_this_one_eV": [-0.26, 0.15], "correction_for_the_hole's_images_already_included_eV": 0.0}}], "agreement_of_the_functionals": {"shifts_whose_sign_they_agree_on": 12, "shifts_whose_sign_they_disagree_on": 0, "their_mean_span": "0.14 eV, or 6% of the shifts' mean size"}, "clean_face's_top_atoms'_binding_energies_in_r²SCAN_eV": ["Ta bonded to 10 Ta, 0.0 Å deep: 21.91", "Ta bonded to 14 Ta, 2.2 Å deep: 21.58"], "structure": {"about": "In Å, with z along the outward normal. The atoms with lines are numbered, and the rest of the species and the slab's nearest atoms follow.", "cell_ang": [[11.41, 0.0, 0.0], [-3.803, 10.757, 0.0], [0.0, 0.0, 22.0]], "atoms": ["Mo1 0.00 0.00 0.00", "O2 -3.36 0.51 -0.64", "C3 -1.05 2.96 -1.11", "O4 -1.24 4.18 -0.55", "C5 2.07 0.61 -0.74", "O6 1.85 -1.22 2.22", "C7 1.17 -0.75 1.43", "Ta8 1.86 -1.07 -2.17", "Ta9 -1.06 -1.30 -2.15", "Ta10 0.89 1.78 -2.02", "Ta11 -1.98 1.48 -2.14", "Ta12 -3.87 -1.14 -2.05", "C 0.40 -1.97 -0.77", "O 1.48 -2.83 -0.71", "C -2.17 -0.21 -0.73", "O 3.29 -0.07 -0.67", "C -1.07 0.89 1.50", "O -1.71 1.36 2.32", "Ta 0.17 4.51 -2.15", "Ta -2.83 4.21 -2.05", "Ta 2.94 -3.67 -2.13", "Ta 3.75 1.60 -2.06", "Ta 0.02 -3.85 -2.09", "Ta 4.70 -1.11 -2.12", "Ta -4.76 1.61 -2.10", "Ta -1.92 -2.51 -4.46", "Ta -2.89 0.19 -4.43", "Ta 2.86 0.29 -4.42", "Ta 0.94 -2.47 -4.43", "Ta -4.75 -2.43 -4.41", "Ta 1.91 2.97 -4.38", "Ta -2.85 -3.86 -2.16", "Ta -0.01 0.26 -4.37", "Ta -0.92 2.96 -4.44", "Ta -5.62 -3.76 -2.13", "Ta -3.79 2.92 -4.40", "Ta 3.81 -2.42 -4.42", "Ta 2.93 4.32 -2.12", "Ta -5.71 0.25 -4.37"]}, "run_times": ["the ground state of a slab in VASP, in PBEsol and then RPBE and then r²SCAN (77 atoms): 1,876 s on 16 vCPUs (Intel Xeon).", "a core hole of a slab in VASP, in PBEsol and then RPBE and then r²SCAN, 12 runs (77 atoms): 1,836 to 4,011 s each on 16 vCPUs (AMD EPYC, Intel Xeon)."]}